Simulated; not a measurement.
{"series": "A molecule parts over two of the surface's atoms (the proton's relay: none; the surface: bare IrO₂(110); the atoms to which its halves are drawn: Ir and O)", "what_changes": "the etchant", "about": "These values are gathered from the members' own records, and the series may have further members that aren't given here. A pair of members is compared in the methods that have both. The methods disagree on it if two put it in opposite orders, each by more than any stated margin, and it's otherwise too close to tell if one is within that margin. Signs are counted likewise. A percentage is null where the mean size is within the margin. Agreement between methods doesn't show that they're right.", "quantities": [{"quantity": "the largest rise on the whole way from the reactants to the products, any desorption included, in eV", "methods_and_checks": ["Plane-wave PAW DFT on slabs in the DFT code, with no zero-point terms. A learned potential proposed the structures, r²SCAN+rVV10 converged them, and any other method is a single point on those. This sort of step hasn't been checked against measurements. Where 17 saddles from the same search were set against experiments, mostly for small molecules on silicon and metals, r²SCAN+rVV10's energy from the gas was off by 0.38 eV on average (70% of their mean size), and too low in 16. In a related check of 14 measured bonds of H, O, Cl and I atoms to metals, r²SCAN+rVV10 overbound by a mean 12% (28% in the four with a halogen), where RPBE erred by 5%. RPBE has no dispersion term, so can put a state that dispersion binds, as it does a large adsorbed molecule, far too high. The methods' agreement is therefore also counted without it."], "members": [{"member": "HBr", "note": "No saddle was found. Its own record lists a doubt.", "r²SCAN+rVV10": 0.0}, {"member": "HCl", "note": "No saddle was found. Its own record lists a doubt.", "r²SCAN+rVV10": 0.0}, {"member": "HF", "note": "No saddle was found. Its own record lists a doubt.", "r²SCAN+rVV10": 0.0}]}, {"quantity": "the reaction energy, in eV", "methods_and_checks": ["Plane-wave PAW DFT on slabs in the DFT code, with no zero-point terms. A learned potential proposed the structures, r²SCAN+rVV10 converged them, and any other method is a single point on those. This sort of step hasn't been checked against measurements. Where 17 saddles from the same search were set against experiments, mostly for small molecules on silicon and metals, r²SCAN+rVV10's energy from the gas was off by 0.38 eV on average (70% of their mean size), and too low in 16. In a related check of 14 measured bonds of H, O, Cl and I atoms to metals, r²SCAN+rVV10 overbound by a mean 12% (28% in the four with a halogen), where RPBE erred by 5%. RPBE has no dispersion term, so can put a state that dispersion binds, as it does a large adsorbed molecule, far too high. The methods' agreement is therefore also counted without it."], "members": [{"member": "HBr", "note": "Its own record lists a doubt. Its path ends as Br (on 1 Ir) + H (on 1 O).", "r²SCAN+rVV10": -3.19, "rev-vdW-DF2": -2.83, "RPBE": -2.2}, {"member": "HCl", "note": "Its own record lists a doubt. Its path ends as Cl (on 1 Ir) + H (on 1 O).", "r²SCAN+rVV10": -3.0, "rev-vdW-DF2": -2.65, "RPBE": -2.05}, {"member": "HF", "note": "Its own record lists a doubt. Its path ends as F (on 1 Ir) + H (on 1 O).", "r²SCAN+rVV10": -2.4, "rev-vdW-DF2": -2.06, "RPBE": -1.62}], "agreement": {"margin": 0.03, "all methods but RPBE": {"on_each_member's_sign": {"agree": 3, "disagree": 0}, "on_each_pair's_order": {"agree": 3, "disagree": 0}}, "all methods": {"on_each_member's_sign": {"agree": 3, "disagree": 0}, "on_each_pair's_order": {"agree": 3, "disagree": 0}}, "rev-vdW-DF2 against r²SCAN+rVV10": {"on_each_member's_sign": {"agree": 3, "disagree": 0}, "on_each_pair's_order": {"agree": 3, "disagree": 0}, "mean_difference": 0.35, "mean_absolute_difference_as_percent_of_the_mean_size": 12.2, "mean_absolute_difference_in_changes_between_members_as_percent_of_their_mean_size": 2.5}, "RPBE against r²SCAN+rVV10": {"on_each_member's_sign": {"agree": 3, "disagree": 0}, "on_each_pair's_order": {"agree": 3, "disagree": 0}, "mean_difference": 0.907, "mean_absolute_difference_as_percent_of_the_mean_size": 31.7, "mean_absolute_difference_in_changes_between_members_as_percent_of_their_mean_size": 26.6}}}]}